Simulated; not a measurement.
{"formula": "MgPt6Zn8", "space_group": "R-3", "property": "optical response and colour of a metal", "method": {"name": "r²SCAN", "program": "dft", "known_error": "In our tests on 21 metals, its reflectance near 633 nm missed the measured one by 4 percentage points in the median, but by 19 to 28 in copper, TiN and AuAl₂, and in an earlier test by 38 in VN."}, "notes": ["The spectrum is that of independent particles, without local fields or spin–orbit coupling. The free electrons' damping isn't calculated, but taken as 0.1 eV. The transitions between bands are smeared by 0.1 eV, and their lifetimes, which would smooth peaks and dips, are left out.", "A reflectance is a flat surface's at normal incidence, and the colour is that of its mirror reflection in daylight. They and ε are means over polarisations. The film is free-standing and has that mean ε, and the sunlight is AM1.5G. The sphere is far smaller than the wavelength, and a value for a range is a mean over photon energy. The dip is the lowest clear local minimum from 390 to 750 nm, and its place is only rough.", "The lowest plasmon is taken as the first energy at which ε₁ rises through zero with an ε₂ under 2, or under 5 if that zero is sharp. The strongest peak of energy loss can lie far higher. Over 8 eV ε₁ often grazes zero, so the plasmon can be many eV wide, and another zero could have counted. Its energy hasn't been tested against measurement."], "values": {"unscreened_plasma_energy_of_free_electrons_eV": 5.73, "least_unscreened_plasma_energy_over_polarisations_eV": 5.59, "polarisation_of_plasmon_and_onset": "none, as they are those of the mean ε", "lowest_plasmon_eV": 12.89, "interband_onset_eV": null, "reflectance_percent": {"450 nm": 59, "550 nm": 57, "633 nm": 66, "650 nm": 69}, "permittivity_at_633_nm": {"ε1": -9.5, "ε2": 11}, "dip_in_reflectance": {"wavelength_nm": 490, "reflectance_percent": 55}, "interband_ε2": {"0.5 eV": 78, "0.75 eV": 58, "1 eV": 36, "1.25 eV": 27, "1.5 eV": 18, "2 eV": 11, "3 eV": 9.2, "5 eV": 4.8}, "plasmonic_quality_−ε1/ε2_at_633_nm": 0.85, "colour_CIELAB": {"L*": 81, "a*": 6, "b*": 1, "C*": 6}, "sunlight_absorbed_by_an_opaque_piece_percent": 29, "daylight_through_a_10_nm_film_percent": 33, "width_of_hyperbolic_range_eV": 0.0, "absorption_of_a_small_sphere_in_water_um2_per_um3": {"400 to 700 nm": 21, "700 to 1350 nm": 3.4}, "mean_interband_ε2_from_800_to_2500_nm": 41}, "structure": {"cell": {"a": 7.395, "c": 15.427}, "sites": [["Mg", "3a", 0, 0, 0], ["Pt", "18f", 0.0003, 0.3392, 0.9477], ["Zn", "6c", 0, 0, 0.3339], ["Zn", "18f", 0.001, 0.3273, 0.1188]], "relaxed_in": "r²SCAN", "starting_structure": "a calculated one from the Alexandria database"}, "ground_state": {"method": "r²SCAN", "program": "dft", "energy_above_hull_meV_per_atom": 99, "magnetic_order": "none"}, "notes_on_the_results": {"notes": ["The free electrons' plasma energy is 5.73 eV (5.8 across c and 5.6 along c). The mean ε₁ first rises through zero at 6.16 eV, but with an ε₂ of 3.5 that is too damped to count as a plasmon. With such a loss a zero counts only if its width is under a fifth of its energy, and this one's width is 5.52 eV. The lowest zero that is sharp, or has little loss, is the plasmon at 12.89 eV.", "The mean ε₂ of the transitions between bands is already over 1 at 0.3 eV, the lowest energy that is looked at, so no onset is given. A clear window, in which it stays under 1 just above the plasmon, is looked for only where the plasmon lies under 5 eV.", "At 633 nm, depending on the polarisation, it reflects 65% across c and 70% along c, a contrast of 5 points.", "The absorption of a small sphere of it in water has no strong, clear peak between 0.5 and 5 eV, but rises to 90 μm² per μm³ by 5 eV. The sphere's plasmon needs ε₁ near −3.5 and a small ε₂."]}, "run_times": {"this_property": ["r²SCAN single point with independent-particle optics (15 atoms, 324 k-points, 213 bands, k·p interpolation between the k-points): 79 s on 16 vCPUs (Intel Xeon)."]}}